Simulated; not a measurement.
{"material": "amorphous Zr₄₃Ti₃₈Nb₁₉ oxide", "nominal_atomic_percent": {"Nb": 6.14, "O": 67.69, "Ti": 12.28, "Zr": 13.89}, "how_its_cells_were_made": "The learned potential PET-MAD-S 1.6 cooled 6 melts of about 99 atoms (starting temperature 3400 to 3900 K) at 76 to 86 K/ps, with its pressure corrected to DFT's, to 45% of their starting temperature, and then to 300 K in a few ps. VASP, in r²SCAN+rVV10 without spin, then relaxed each glass's atoms and volume at 0 K. Springs kept the hot anions from pairing. So fast a quench leaves more disorder than a real glass has, and the composition may really crystallise or unmix.", "cell": "Number 2 of 6. One cell's values scatter about the glass's.", "atoms_in_the_cell": {"Nb": 6, "O": 67, "Ti": 12, "Zr": 14}, "structure": {"method": "A learned potential's quench, last relaxed in r²SCAN+rVV10 by our DFT code.", "cubic_cell_side_angstrom": 10.68, "positions_angstrom": {"Nb": [[9.58, 8.89, 1.54], [1.29, 9.52, 7.5], [7.42, 2.16, 8.45], [9.56, 7.55, 8.93], [0.4, 3.24, 0.93], [9.79, 5.05, 3.66]], "O": [[8.17, 0.25, 8.37], [2.71, 7.08, 10.67], [6.71, 3.69, 1.55], [6.33, 2.55, 6.79], [1.69, 0.02, 8.99], [7.82, 0.04, 1.48], [7.33, 1.52, 3.5], [4.52, 1.11, 4.89], [9.31, 3.78, 0.62], [6.26, 6.17, 1.83], [0.8, 2.29, 10.03], [8.92, 3.42, 3.47], [5.89, 0.99, 9.16], [4.39, 3.54, 8.04], [5.33, 6.12, 4.28], [4.09, 2.99, 2.77], [4.9, 8.31, 1.66], [1.61, 4.57, 0.1], [3.66, 3.76, 5.56], [2.56, 6.29, 5.34], [2.27, 5.41, 8.01], [6.16, 5.91, 7.2], [1.87, 2.91, 7.33], [2.64, 9.66, 5.9], [4.03, 0.73, 7.25], [7.69, 0.64, 5.76], [3.05, 9.99, 0.33], [10.0, 9.39, 7.91], [0.31, 10.28, 0.88], [1.79, 1.81, 1.73], [6.15, 9.65, 4.31], [0.69, 8.21, 6.15], [7.39, 7.33, 5.01], [10.04, 1.82, 1.92], [9.96, 1.53, 4.84], [0.46, 0.5, 6.75], [8.79, 5.79, 2.35], [6.49, 6.27, 9.98], [0.69, 4.59, 2.48], [0.63, 4.12, 5.38], [4.31, 4.69, 10.2], [3.71, 5.64, 1.97], [10.68, 7.48, 1.36], [7.06, 3.91, 9.22], [5.65, 9.14, 9.65], [1.86, 1.8, 4.54], [9.03, 9.39, 5.53], [9.22, 6.23, 10.15], [7.97, 8.44, 2.61], [2.24, 7.87, 2.59], [8.89, 2.39, 7.2], [9.7, 6.48, 7.44], [8.81, 8.93, 10.43], [4.48, 0.26, 2.33], [5.4, 8.99, 6.87], [0.84, 7.86, 8.9], [4.49, 6.78, 8.82], [8.66, 5.23, 5.32], [7.77, 8.06, 8.17], [9.99, 9.88, 3.21], [3.04, 8.78, 8.23], [4.09, 8.57, 4.24], [6.48, 3.97, 4.57], [10.63, 6.8, 4.18], [3.33, 1.69, 9.96], [2.22, 10.33, 3.24], [7.96, 1.73, 10.31]], "Ti": [[5.49, 4.88, 8.78], [2.23, 4.73, 6.18], [4.53, 9.93, 5.54], [6.0, 7.88, 8.17], [0.78, 2.26, 5.9], [2.57, 7.07, 8.84], [1.6, 0.58, 0.05], [9.22, 0.11, 6.81], [6.73, 5.67, 5.47], [4.5, 2.36, 6.46], [3.44, 9.44, 2.03], [3.51, 1.42, 3.3]], "Zr": [[2.66, 3.45, 9.27], [8.06, 2.15, 1.68], [2.08, 8.06, 4.62], [9.44, 7.4, 5.7], [4.09, 10.64, 9.11], [5.31, 4.51, 2.89], [7.78, 5.27, 0.58], [1.78, 6.17, 1.59], [0.54, 0.8, 3.19], [7.96, 10.31, 3.92], [4.75, 6.65, 0.39], [6.02, 7.82, 3.37], [7.96, 2.59, 5.17], [7.33, 10.38, 10.19]]}}, "density": {"method": "The volume that VASP's r²SCAN+rVV10 gave after the learned potential's quench.", "known_error": "It was 4% from the measured density (root mean square) in 45 oxide glasses and dense films.", "g_per_cm3": 4.74}, "thermal_conductivity": {"method": "Calculated by the harmonic theory of Allen and Feldman, in r²SCAN+rVV10 without spin, by our plane-wave PAW DFT code. That relaxed the cell's atoms again at its volume, to 0.003 eV/Å, and found its force constants by perturbation theory, at 500 eV and Γ. They were interpolated to 4×4×4 wavevectors, with the long-ranged forces of the Born charges. A mode's diffusivity sums its couplings to the others by the heat flux, and we gave that sum's delta function a Gaussian's standard deviation of 1.2 meV, which is four spacings of the lower half of the modes. The modes have Bose–Einstein statistics, and the structure is frozen at every temperature. Anharmonicity, the long free paths of sound waves, any electrons' heat and a film's interfaces are left out.", "known_error": "It usually reads low, and it failed its check on films. For about 55 bulk oxide glasses at room temperature, it gave a median 0.8 of the measured value, and 0.65 to 1.1 for eight in ten. About a quarter of those were measured as diffusivities, which we multiplied by our own heat capacities. For 19 oxide and nitride films the median was 0.8 too, but that range was 0.5 to 1.6, and it predicted the changes between one laboratory's films no better than assuming none. In–Zn and In–Ga–Zn oxides read 0.45 to 0.75, and no oxide of Hf or Zr could be checked. Other temperatures are nearly unchecked, and the cold values can be much lower still, as Si₃N₄'s was at 100 K.", "at_300_k_w_per_m_k": 1.04, "along_x_y_and_z_at_300_k_w_per_m_k": [0.989, 1.1, 1.04], "by_temperature_w_per_m_k": {"100 K": 0.474, "150 K": 0.689, "200 K": 0.848, "250 K": 0.962, "300 K": 1.04, "400 K": 1.15, "500 K": 1.2, "600 K": 1.24}}, "dielectric_response": {"method": "Perturbation theory in r²SCAN+rVV10 by our DFT code, on a shifted 2×2×2 mesh, with the ions' part from the harmonic modes at Γ. One soft mode can dominate that part in a cell.", "known_error": "These weren't themselves checked against measurements. In 356 oxide cells both constants were a median 2% above those of a method in VASP, whose static constant erred by about 25% against measured oxides. That one was 1.6 to 1.8 times too high for five of nine films with much La or Zr, and only 0.4 to 0.6 of the four highest measured constants, those of Nb₂O₅, SrTa₂O₆, LaLuO₃ and a bismuth borate.", "electronic_dielectric_constant": 5.05, "static_dielectric_constant": 27.4, "mean_born_charges_e": {"Nb": 6.35, "O": -2.62, "Ti": 5.12, "Zr": 5.42}}, "run_times": ["r²SCAN+rVV10 relaxation, perturbation theory with a field and Allen–Feldman sums in our DFT code (99 atoms): 542 s on 16 vCPUs (AMD EPYC)."]}